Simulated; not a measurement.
{"formula": "Y8PtSb3Te4", "space_group": "R-3m", "property": "magnetic ground state among collinear orders", "method": {"name": "r²SCAN+rVV10", "program": "dft", "known_error": "On metals with no moment on V to Ni or in an f shell in our tests, it told rightly whether a magnet has a net moment or is an antiferromagnet in 4 of 7, gave moments to 7 of 18 that have no magnetic order, and made weak magnets' moments several times too large. Its competing phases and elements may have used any of our builds. Put on one zero, their energies agreed within 0.13 meV per atom in nine of ten, but about one magnetic run in fifty ended in another state."}, "notes": ["The moments are spins alone, and a site's is that within a sphere whose radius is about 0.4 of its atom's shortest bond.", "A label such as Y2 counts that element's sites, in the structure's order.", "The values with spin–orbit coupling rest on a further run, with no atom moved and the spins started along c. All the others leave it out."], "caution": "Some of these results are doubtful; see the notes after them.", "structure": {"cell": {"a": 8.663, "c": 21.413}, "sites": [["Y", "6c", 0, 0, 0.254], ["Y", "18h", 0.1562, 0.8438, 0.0753], ["Pt", "3a", 0, 0, 0], ["Sb", "9e", 0.5, 0, 0], ["Te", "3b", 0, 0, 0.5], ["Te", "9d", 0.5, 0, 0.5]], "relaxed_in": "r²SCAN+rVV10", "starting_structure": "a calculated one from the Alexandria database"}, "values": {"magnetic_order": "ferromagnetic", "kind_of_order_is_decided_in_this_method": false, "net_moment_μB_per_formula_unit": 1.75, "magnetisation_T": 0.044, "site_moments_μB": {"Y2": 0.1}, "spin_polarisation_at_fermi_level_percent": -29, "with_spin_orbit": {"net_spin_moment_μB_per_formula_unit": 1.11}, "without_it_on_the_same_k_points": {"net_spin_moment_μB_per_formula_unit": 1.72}, "list_of_orders": [{"order": "parallel spins", "energy_meV_per_magnetic_atom": 0}, {"order": "no moments", "energy_meV_per_magnetic_atom": 6.9}]}, "ground_state": {"method": "r²SCAN+rVV10", "program": "dft", "energy_above_hull_meV_per_atom": 37}, "notes_on_the_results": {"notes": ["By their coarse meshes of k-points, the list's energies can be several meV off.", "The polarisation is averaged over about 0.1 eV, and is negative since it favours the minority spin.", "The magnetic order is undecided, since a rougher run with opposed spins, which are slight within the atomic spheres, ended near or below parallel spins and wasn't followed up. The values are for the lowest of the other states. The pairs that Te bridges at over 140° are Y–Te–Y at 6.23 Å (180°) and 6.60 Å (180°). DFT often gives a metal weak moments that the real one lacks, so this one's may not be real.", "No state is clearly lower than this one, of those found from seven collinear starts. The list's distances and energies, per magnetic atom, are from rougher runs with fewer k-points, on the structure relaxed from parallel spins. With the two compared states relaxed and with the full k-points, the best other state lies 9.1 meV per magnetic atom higher. One rougher run, whose opposed spins are slight within the atomic spheres, ended 1.1 meV per magnetic atom above parallel spins, and isn't counted among the other states. So parallel spins may lead by less or not at all. The atoms that count as magnetic here are 3/4 of the Y.", "Spin–orbit coupling takes the ground state's density of states at the Fermi level from 0.36 to 0.48 per eV per atom."]}}